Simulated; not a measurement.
{"material": "amorphous Hf₀.₉Sc₀.₁O₁.₉₅ on GaP", "family": "amorphous insulators on silicon, germanium and other cubic channels", "design": {"channel": "GaP", "host": "Hf", "guest": "Sc", "share": 0.1, "nitrogen": 0}, "what": "one periodic stack of amorphous Hf₀.₉Sc₀.₁O₁.₉₅ and GaP(001), with two interfaces", "formula": "Ga48Hf36Sc4O90P40", "method": "A stack is periodic, with two abrupt interfaces on GaP(001), and has no native oxide, interlayer, hydrogen or fixed charge. Both of the channel's faces end in Ga. The insulator has just enough extra anions to take the electrons of the faces' cut bonds. The insulator was melted and quenched between the faces by the learned potential PET-MAD, with every mass set to 25 u, under restraints that keep the channel whole, its back bonds free of anions, the anions apart and the film unpolarised. Then r²SCAN relaxed it for up to about eight steps at one k-point, with the channel's inner planes held, and lined up the two sides by the potentials at their atoms. The insulator's edges are medians over 6 cells of the glass alone, which PET-MAD quenched and r²SCAN relaxed. They are from PBE0 with 1/ε∞ of exact exchange, in one snapshot of PET-MAD's zero-point and 300 K vibrations. The channel's edges are HSE06's at r²SCAN's lattice, with the valence edge raised as spin–orbit coupling raises r²SCAN's. The code is our DFT code, but for the channel's lattice and spin–orbit shift and the glass's ε∞, which are VASP's.", "check_against_measurements": {"summary": "This method failed its check, against internal photoemission from one group on 12 channels and photoemission from seven groups on silicon. Between channels, a change in the insulator's conduction edge over the channel's valence edge was 0.68 eV off (root mean square), where 0.5 was allowed and predicting no change gives 0.70. A change of insulator was 0.69 eV off for electrons, against 0.64, and 0.87 for holes, against 0.92. Without silica, both were about twice as far off as predicting no change. Against internal photoemission, the conduction edges of insulators other than silica lay 0.5 eV too low on silicon, on average, and 0.5 eV too high on germanium. Barriers for holes were 0.7 eV too high on average, and Al₂O₃'s and HfO₂'s on silicon 0.9 to 2.3 eV too high. Nine of the alloy channels weren't compared, SiGe among them. The channel's gap, which the barrier for electrons subtracts, is unchecked, as are the density, the permittivity and the bonds.", "properties": {}}, "caveats": ["The potential feels no long-range field, and it sets where the ions near the interface end up, and so the interface's dipole. Melting eight pairs again in r²SCAN moved their mean barriers by up to 0.7 eV, and the standard errors leave that out.", "A stack has a gap if r²SCAN gives it over 0.3 eV at its one k-point. The others are averaged in, and the mean is unsound if they are the majority.", "By our own rule, a cell is partly crystallised if its cations' strongest Bragg peak is over half a perfect crystal's. Glassy ones have 0.15 to 0.4 of it, and some lie between.", "The hybrid's gaps of these glasses can miss those of real films by about 2 eV either way. Silica's is 9.9 eV against a measured 8.9 (Afanas'ev and Stesmans, 2000)."], "this_stack": {"electron_barrier_ev": 1.464, "hole_barrier_ev": 2.358, "r2scan_gap_at_one_k_point_ev": 2.286}, "mean_of_all_stacks": {"electron_barrier_ev": 1.496, "hole_barrier_ev": 2.329, "percent_with_a_gap": 100.0}, "partly_crystallised": false, "strongest_bragg_peak_of_the_cations": 0.229, "mean_atom_of_the_channel_faces": {"bonds_to_insulator_anions": 2.0, "bonds_to_insulator_cations": 0.062, "bonds_along_the_face": 0.0, "share_with_under_four_bonds": 0.0}, "largest_force_left_ev_angstrom": 0.115, "quench_ps": 13.8, "structure_from_learned_potential": {"lattice_angstrom": [[10.9, 0.0, 0.0], [0.0, 10.9, 0.0], [0.0, 0.0, 29.806]], "sites_fractional": [["Ga", 0.0057, 0.0239, 0.4732], ["Ga", 0.2229, 0.2418, 0.4605], ["Ga", 0.9799, 0.4935, 0.4585], ["Ga", 0.2724, 0.7472, 0.4611], ["Ga", 0.4976, 0.9689, 0.4629], ["Ga", 0.7813, 0.2639, 0.4555], ["Ga", 0.5219, 0.5118, 0.4528], ["Ga", 0.732, 0.7395, 0.4435], ["P", 0.1168, 0.3745, 0.4125], ["P", 0.3735, 0.1198, 0.4218], ["P", 0.1236, 0.8754, 0.4244], ["P", 0.3713, 0.6153, 0.4098], ["P", 0.6309, 0.3677, 0.4127], ["P", 0.8849, 0.1178, 0.414], ["P", 0.6144, 0.8801, 0.4051], ["P", 0.871, 0.6159, 0.408], ["Ga", 0.9999, 0.2475, 0.3658], ["Ga", 0.2477, 0.9972, 0.3712], ["Ga", 0.0022, 0.7517, 0.3693], ["Ga", 0.2438, 0.4944, 0.3655], ["Ga", 0.4953, 0.2433, 0.3689], ["Ga", 0.7516, 0.0019, 0.3657], ["Ga", 0.493, 0.7458, 0.364], ["Ga", 0.7467, 0.4955, 0.3636], ["P", 0.125, 0.125, 0.32], ["P", 0.375, 0.375, 0.32], ["P", 0.125, 0.625, 0.32], ["P", 0.375, 0.875, 0.32], ["P", 0.625, 0.125, 0.32], ["P", 0.875, 0.375, 0.32], ["P", 0.625, 0.625, 0.32], ["P", 0.875, 0.875, 0.32], ["Ga", 0.0, 0.0, 0.2743], ["Ga", 0.25, 0.25, 0.2743], ["Ga", 0.0, 0.5, 0.2743], ["Ga", 0.25, 0.75, 0.2743], ["Ga", 0.5, 0.0, 0.2743], ["Ga", 0.75, 0.25, 0.2743], ["Ga", 0.5, 0.5, 0.2743], ["Ga", 0.75, 0.75, 0.2743], ["P", 0.125, 0.375, 0.2286], ["P", 0.375, 0.125, 0.2286], ["P", 0.125, 0.875, 0.2286], ["P", 0.375, 0.625, 0.2286], ["P", 0.625, 0.375, 0.2286], ["P", 0.875, 0.125, 0.2286], ["P", 0.625, 0.875, 0.2286], ["P", 0.875, 0.625, 0.2286], ["Ga", 0.0, 0.25, 0.1828], ["Ga", 0.25, 0.0, 0.1828], ["Ga", 0.0, 0.75, 0.1828], ["Ga", 0.25, 0.5, 0.1828], ["Ga", 0.5, 0.25, 0.1828], ["Ga", 0.75, 0.0, 0.1828], ["Ga", 0.5, 0.75, 0.1828], ["Ga", 0.75, 0.5, 0.1828], ["P", 0.125, 0.125, 0.1371], ["P", 0.375, 0.375, 0.1371], ["P", 0.125, 0.625, 0.1371], ["P", 0.375, 0.875, 0.1371], ["P", 0.625, 0.125, 0.1371], ["P", 0.875, 0.375, 0.1371], ["P", 0.625, 0.625, 0.1371], ["P", 0.875, 0.875, 0.1371], ["Ga", 0.0038, 0.9983, 0.0899], ["Ga", 0.2502, 0.2509, 0.0907], ["Ga", 1.0, 0.501, 0.0904], ["Ga", 0.2576, 0.7469, 0.0917], ["Ga", 0.501, 0.9969, 0.089], ["Ga", 0.7565, 0.2458, 0.0924], ["Ga", 0.501, 0.4975, 0.0924], ["Ga", 0.753, 0.753, 0.09], ["P", 0.1201, 0.3702, 0.0449], ["P", 0.3825, 0.1341, 0.0446], ["P", 0.1498, 0.8837, 0.0459], ["P", 0.3828, 0.6215, 0.0448], ["P", 0.6384, 0.3804, 0.0491], ["P", 0.8769, 0.1241, 0.0442], ["P", 0.6288, 0.8703, 0.0404], ["P", 0.8923, 0.6438, 0.0442], ["Ga", 0.0087, 0.2368, 0.9957], ["Ga", 0.2654, 0.0137, 0.9949], ["Ga", 0.0406, 0.7605, 0.9983], ["Ga", 0.2336, 0.5128, 0.0043], ["Ga", 0.532, 0.2477, 0.0043], ["Ga", 0.741, 0.0171, 0.9969], ["Ga", 0.538, 0.7087, 0.9983], ["Ga", 0.7716, 0.5024, 0.0067], ["O", 0.1099, 0.4475, 0.5759], ["Hf", 0.1676, 0.8648, 0.8247], ["O", 0.8503, 0.8321, 0.5924], ["O", 0.831, 0.4962, 0.7422], ["Hf", 0.4344, 0.8443, 0.8934], ["O", 0.9631, 0.623, 0.5815], ["O", 0.2276, 0.5332, 0.8822], ["O", 0.8979, 0.0181, 0.6436], ["O", 0.4756, 0.1842, 0.6392], ["O", 0.1129, 0.1021, 0.5982], ["O", 0.0337, 0.7532, 0.8489], ["Hf", 0.767, 0.9108, 0.767], ["O", 0.1377, 0.6321, 0.9733], ["Sc", 0.561, 0.0893, 0.8125], ["Hf", 0.2311, 0.6879, 0.7044], ["O", 0.8853, 0.3978, 0.9809], ["Hf", 0.1192, 0.6705, 0.9059], ["Hf", 0.748, 0.6377, 0.7083], ["O", 0.4131, 0.1745, 0.7793], ["O", 0.3871, 0.749, 0.6741], ["O", 0.9081, 0.0174, 0.7718], ["Hf", 0.9017, 0.3873, 0.914], ["Hf", 0.7843, 0.644, 0.595], ["Hf", 0.4859, 0.6922, 0.5266], ["O", 0.4219, 0.0058, 0.8541], ["O", 0.479, 0.4423, 0.6126], ["O", 0.4346, 0.6983, 0.5914], ["O", 0.3765, 0.5213, 0.7006], ["O", 0.6332, 0.5003, 0.679], ["O", 0.2709, 0.2754, 0.5971], ["O", 0.138, 0.8221, 0.5742], ["O", 0.9371, 0.9904, 0.531], ["O", 0.6099, 0.648, 0.4724], ["O", 0.3686, 0.9673, 0.9469], ["Sc", 0.7346, 0.3287, 0.7406], ["Hf", 0.4909, 0.0979, 0.7085], ["O", 0.3541, 0.5756, 0.7908], ["O", 0.7337, 0.4785, 0.5755], ["O", 0.6061, 0.0134, 0.7523], ["O", 0.026, 0.3667, 0.6716], ["O", 0.1974, 0.394, 0.7566], ["Hf", 0.7927, 0.317, 0.553], ["O", 0.7129, 0.2212, 0.7965], ["O", 0.1646, 0.8412, 0.6722], ["O", 0.6629, 0.6021, 0.9736], ["O", 0.1221, 0.0895, 0.9755], ["Hf", 0.5366, 0.5973, 0.8015], ["O", 0.2898, 0.4271, 0.9584], ["O", 0.9219, 0.273, 0.7531], ["O", 0.5656, 0.4159, 0.7859], ["Hf", 0.9183, 0.1695, 0.8125], ["O", 0.6911, 0.0032, 0.5893], ["O", 0.7923, 0.828, 0.7055], ["Hf", 0.4865, 0.1111, 0.919], ["Hf", 0.0389, 0.5311, 0.6382], ["O", 0.8168, 0.8467, 0.478], ["Hf", 0.6332, 0.6069, 0.9036], ["O", 0.3639, 0.9984, 0.6025], ["O", 0.7805, 0.267, 0.6755], ["O", 0.3229, 0.1934, 0.8968], ["O", 0.8815, 0.3807, 0.4903], ["O", 0.6142, 0.1164, 0.9756], ["O", 0.4706, 0.2136, 0.5392], ["Hf", 0.6055, 0.3291, 0.647], ["O", 0.2052, 0.0151, 0.7871], ["O", 0.9796, 0.2216, 0.933], ["O", 0.491, 0.7141, 0.9385], ["Hf", 0.2707, 0.1385, 0.6445], ["O", 0.4129, 0.8312, 0.4848], ["O", 0.8414, 0.9737, 0.9486], ["O", 0.1053, 0.1558, 0.4968], ["Hf", 0.1199, 0.2653, 0.5585], ["Sc", 0.2984, 0.8231, 0.6189], ["Hf", 0.3846, 0.3647, 0.7406], ["Hf", 0.6642, 0.3556, 0.8461], ["O", 0.8988, 0.0384, 0.8677], ["O", 0.0272, 0.524, 0.8024], ["O", 0.3311, 0.0146, 0.6953], ["O", 0.6926, 0.9511, 0.8281], ["O", 0.0482, 0.8333, 0.9396], ["O", 0.1925, 0.7875, 0.7612], ["O", 0.2898, 0.6664, 0.5173], ["Hf", 0.9472, 0.1973, 0.6565], ["O", 0.533, 0.7209, 0.8545], ["O", 0.6035, 0.6773, 0.7489], ["O", 0.5913, 0.9926, 0.667], ["O", 0.5122, 0.4747, 0.8762], ["O", 0.6647, 0.2411, 0.5928], ["O", 0.473, 0.5003, 0.5146], ["Hf", 0.3984, 0.3652, 0.5549], ["O", 0.0788, 0.5811, 0.7049], ["O", 0.0606, 0.6015, 0.4935], ["O", 0.7252, 0.4358, 0.9102], ["O", 0.2656, 0.7792, 0.8732], ["Hf", 0.8873, 0.6323, 0.8323], ["O", 0.2517, 0.3362, 0.5124], ["Hf", 0.1323, 0.6309, 0.5518], ["O", 0.5603, 0.2783, 0.7127], ["Hf", 0.5289, 0.0858, 0.5821], ["O", 0.9396, 0.2622, 0.5893], ["O", 0.3086, 0.3429, 0.8342], ["O", 0.6597, 0.7168, 0.6448], ["Hf", 0.2133, 0.489, 0.8167], ["O", 0.1495, 0.0059, 0.8717], ["O", 0.7805, 0.7299, 0.8876], ["Hf", 0.0162, 0.4283, 0.7402], ["Hf", 0.3642, 0.378, 0.9036], ["O", 0.5794, 0.2027, 0.8695], ["O", 0.7338, 0.198, 0.5083], ["O", 0.578, 0.982, 0.5174], ["Hf", 0.0235, 0.0271, 0.9209], ["O", 0.6624, 0.7428, 0.5506], ["O", 0.7139, 0.5503, 0.8351], ["O", 0.974, 0.5516, 0.8952], ["O", 0.8344, 0.7458, 0.7866], ["Hf", 0.7627, 0.9142, 0.8885], ["Hf", 0.0096, 0.9442, 0.5896], ["Hf", 0.4868, 0.6049, 0.6514], ["O", 0.4836, 0.2868, 0.9468], ["O", 0.595, 0.9454, 0.9118], ["Hf", 0.261, 0.1514, 0.8321], ["O", 0.1938, 0.6298, 0.6281], ["Hf", 0.7364, 0.9074, 0.6468], ["Hf", 0.7464, 0.9049, 0.5342], ["O", 0.8667, 0.5947, 0.6557], ["Sc", 0.1683, 0.9733, 0.7216], ["O", 0.8522, 0.3161, 0.8533], ["O", 0.0889, 0.2166, 0.826], ["O", 0.1062, 0.1193, 0.6845], ["O", 0.325, 0.2529, 0.696]]}, "structure_after_r2scan": {"lattice_angstrom": [[10.9, 0.0, 0.0], [0.0, 10.9, 0.0], [0.0, 0.0, 29.806]], "sites_fractional": [["Ga", 0.0006, 0.0207, 0.4762], ["Ga", 0.2185, 0.2412, 0.4605], ["Ga", 0.9773, 0.4933, 0.4571], ["Ga", 0.2699, 0.7472, 0.4611], ["Ga", 0.4937, 0.9717, 0.4628], ["Ga", 0.7807, 0.2631, 0.4551], ["Ga", 0.5209, 0.5139, 0.4529], ["Ga", 0.7312, 0.7435, 0.4451], ["P", 0.1157, 0.3747, 0.4118], ["P", 0.3708, 0.1214, 0.4217], ["P", 0.1221, 0.8764, 0.4246], ["P", 0.3709, 0.6167, 0.4095], ["P", 0.63, 0.3687, 0.4127], ["P", 0.885, 0.1164, 0.4143], ["P", 0.6131, 0.8818, 0.4055], ["P", 0.868, 0.6189, 0.408], ["Ga", 0.999, 0.2464, 0.3659], ["Ga", 0.2466, 0.9972, 0.3713], ["Ga", 0.0022, 0.7525, 0.3696], ["Ga", 0.2442, 0.4946, 0.3654], ["Ga", 0.495, 0.244, 0.3689], ["Ga", 0.7516, 0.002, 0.366], ["Ga", 0.4935, 0.7462, 0.3642], ["Ga", 0.7459, 0.4959, 0.3638], ["P", 0.125, 0.125, 0.32], ["P", 0.375, 0.375, 0.32], ["P", 0.125, 0.625, 0.32], ["P", 0.375, 0.875, 0.32], ["P", 0.625, 0.125, 0.32], ["P", 0.875, 0.375, 0.32], ["P", 0.625, 0.625, 0.32], ["P", 0.875, 0.875, 0.32], ["Ga", 0.0, 0.0, 0.2743], ["Ga", 0.25, 0.25, 0.2743], ["Ga", 0.0, 0.5, 0.2743], ["Ga", 0.25, 0.75, 0.2743], ["Ga", 0.5, 0.0, 0.2743], ["Ga", 0.75, 0.25, 0.2743], ["Ga", 0.5, 0.5, 0.2743], ["Ga", 0.75, 0.75, 0.2743], ["P", 0.125, 0.375, 0.2286], ["P", 0.375, 0.125, 0.2286], ["P", 0.125, 0.875, 0.2286], ["P", 0.375, 0.625, 0.2286], ["P", 0.625, 0.375, 0.2286], ["P", 0.875, 0.125, 0.2286], ["P", 0.625, 0.875, 0.2286], ["P", 0.875, 0.625, 0.2286], ["Ga", 0.0, 0.25, 0.1828], ["Ga", 0.25, 0.0, 0.1828], ["Ga", 0.0, 0.75, 0.1828], ["Ga", 0.25, 0.5, 0.1828], ["Ga", 0.5, 0.25, 0.1828], ["Ga", 0.75, 0.0, 0.1828], ["Ga", 0.5, 0.75, 0.1828], ["Ga", 0.75, 0.5, 0.1828], ["P", 0.125, 0.125, 0.1371], ["P", 0.375, 0.375, 0.1371], ["P", 0.125, 0.625, 0.1371], ["P", 0.375, 0.875, 0.1371], ["P", 0.625, 0.125, 0.1371], ["P", 0.875, 0.375, 0.1371], ["P", 0.625, 0.625, 0.1371], ["P", 0.875, 0.875, 0.1371], ["Ga", 0.0017, 0.9995, 0.0896], ["Ga", 0.2486, 0.2524, 0.0903], ["Ga", 0.9975, 0.5024, 0.0901], ["Ga", 0.2555, 0.7483, 0.0912], ["Ga", 0.4991, 0.9982, 0.0888], ["Ga", 0.7538, 0.2482, 0.0918], ["Ga", 0.4984, 0.4995, 0.0919], ["Ga", 0.7507, 0.7545, 0.0899], ["P", 0.1166, 0.3711, 0.044], ["P", 0.379, 0.134, 0.0437], ["P", 0.1452, 0.8834, 0.0449], ["P", 0.3778, 0.622, 0.0434], ["P", 0.6339, 0.3819, 0.048], ["P", 0.8737, 0.125, 0.0434], ["P", 0.6247, 0.8708, 0.0399], ["P", 0.8891, 0.6457, 0.0436], ["Ga", 0.0082, 0.2346, 0.9946], ["Ga", 0.2593, 0.0134, 0.9939], ["Ga", 0.035, 0.761, 0.9964], ["Ga", 0.2269, 0.5152, 0.0023], ["Ga", 0.527, 0.2487, 0.0027], ["Ga", 0.7347, 0.0183, 0.9962], ["Ga", 0.5308, 0.7118, 0.9965], ["Ga", 0.7643, 0.5077, 0.0057], ["O", 0.1071, 0.4542, 0.5739], ["Hf", 0.147, 0.8711, 0.8223], ["O", 0.8425, 0.837, 0.5931], ["O", 0.8227, 0.4971, 0.7407], ["Hf", 0.4223, 0.8443, 0.8902], ["O", 0.9485, 0.6236, 0.5764], ["O", 0.2145, 0.5311, 0.8802], ["O", 0.8844, 0.0226, 0.6455], ["O", 0.4642, 0.1841, 0.6384], ["O", 0.0976, 0.1084, 0.5988], ["O", 0.016, 0.7577, 0.8473], ["Hf", 0.7654, 0.9144, 0.7654], ["O", 0.1313, 0.6339, 0.9704], ["Sc", 0.5577, 0.0886, 0.8109], ["Hf", 0.1777, 0.7238, 0.6936], ["O", 0.8778, 0.405, 0.9798], ["Hf", 0.1082, 0.6711, 0.903], ["Hf", 0.7427, 0.6398, 0.707], ["O", 0.4081, 0.1676, 0.7787], ["O", 0.3513, 0.7382, 0.6732], ["O", 0.9108, 0.0172, 0.7722], ["Hf", 0.8919, 0.391, 0.9137], ["Hf", 0.7719, 0.6509, 0.5919], ["Hf", 0.483, 0.6938, 0.526], ["O", 0.4137, 0.0085, 0.8532], ["O", 0.4685, 0.4494, 0.6119], ["O", 0.4279, 0.7035, 0.5913], ["O", 0.4008, 0.4933, 0.7002], ["O", 0.6349, 0.5004, 0.6759], ["O", 0.2595, 0.2785, 0.5963], ["O", 0.1347, 0.8264, 0.5695], ["O", 0.9351, 0.993, 0.5346], ["O", 0.6095, 0.6492, 0.473], ["O", 0.359, 0.9672, 0.9449], ["Sc", 0.7279, 0.3281, 0.7392], ["Hf", 0.4772, 0.0929, 0.7073], ["O", 0.3442, 0.5807, 0.7903], ["O", 0.7219, 0.4917, 0.567], ["O", 0.6046, 0.0146, 0.7499], ["O", 0.0126, 0.3712, 0.67], ["O", 0.1889, 0.3971, 0.7539], ["Hf", 0.7803, 0.3247, 0.5514], ["O", 0.706, 0.2216, 0.7959], ["O", 0.1232, 0.8734, 0.6597], ["O", 0.6552, 0.6061, 0.9719], ["O", 0.1155, 0.0902, 0.9745], ["Hf", 0.5263, 0.5979, 0.7985], ["O", 0.2815, 0.427, 0.9567], ["O", 0.9145, 0.2754, 0.7531], ["O", 0.5552, 0.4146, 0.7857], ["Hf", 0.9125, 0.1743, 0.8127], ["O", 0.6848, 0.0141, 0.5899], ["O", 0.7849, 0.8319, 0.704], ["Hf", 0.4773, 0.1108, 0.9181], ["Hf", 0.0215, 0.5305, 0.6342], ["O", 0.815, 0.8539, 0.4789], ["Hf", 0.623, 0.6097, 0.9018], ["O", 0.3551, 0.0026, 0.5986], ["O", 0.7701, 0.2681, 0.6743], ["O", 0.313, 0.1954, 0.8958], ["O", 0.8801, 0.3801, 0.489], ["O", 0.6085, 0.1168, 0.974], ["O", 0.4616, 0.2227, 0.5384], ["Hf", 0.5899, 0.3315, 0.6482], ["O", 0.2011, 0.0206, 0.7862], ["O", 0.9713, 0.2241, 0.9325], ["O", 0.4818, 0.7181, 0.9365], ["Hf", 0.2609, 0.1414, 0.6435], ["O", 0.4113, 0.8322, 0.4843], ["O", 0.8336, 0.9732, 0.9477], ["O", 0.1014, 0.1556, 0.4966], ["Hf", 0.1096, 0.2683, 0.5571], ["Sc", 0.2965, 0.8278, 0.6114], ["Hf", 0.3811, 0.356, 0.7425], ["Hf", 0.6549, 0.3562, 0.8453], ["O", 0.8888, 0.0428, 0.8673], ["O", 0.0193, 0.5279, 0.8003], ["O", 0.3142, 0.009, 0.6928], ["O", 0.6883, 0.9497, 0.8261], ["O", 0.0412, 0.8356, 0.9381], ["O", 0.1487, 0.8115, 0.7533], ["O", 0.2854, 0.6685, 0.5175], ["Hf", 0.9355, 0.2015, 0.6534], ["O", 0.5204, 0.7219, 0.8516], ["O", 0.5888, 0.6715, 0.7435], ["O", 0.5708, 0.9851, 0.6649], ["O", 0.5028, 0.476, 0.8753], ["O", 0.6532, 0.2534, 0.5923], ["O", 0.4672, 0.5025, 0.5138], ["Hf", 0.387, 0.3721, 0.5546], ["O", 0.0581, 0.5866, 0.7017], ["O", 0.0593, 0.607, 0.4893], ["O", 0.7161, 0.4393, 0.9087], ["O", 0.252, 0.7813, 0.8679], ["Hf", 0.8763, 0.6313, 0.8296], ["O", 0.2427, 0.3394, 0.5115], ["Hf", 0.1209, 0.6365, 0.5489], ["O", 0.5544, 0.271, 0.7131], ["Hf", 0.5212, 0.0925, 0.5799], ["O", 0.9296, 0.2759, 0.5878], ["O", 0.3058, 0.3431, 0.8303], ["O", 0.6482, 0.7202, 0.6441], ["Hf", 0.2052, 0.489, 0.8141], ["O", 0.1362, 0.006, 0.8698], ["O", 0.7682, 0.7318, 0.8855], ["Hf", 0.0089, 0.4302, 0.7378], ["Hf", 0.3559, 0.3792, 0.9019], ["O", 0.5689, 0.2038, 0.8679], ["O", 0.7312, 0.1974, 0.5079], ["O", 0.5729, 0.992, 0.5171], ["Hf", 0.0135, 0.0282, 0.9204], ["O", 0.6537, 0.7575, 0.5496], ["O", 0.7022, 0.5517, 0.8331], ["O", 0.962, 0.5545, 0.8932], ["O", 0.8205, 0.7425, 0.783], ["Hf", 0.7533, 0.9155, 0.8876], ["Hf", 0.0081, 0.94, 0.5958], ["Hf", 0.4775, 0.6048, 0.6538], ["O", 0.4757, 0.287, 0.9454], ["O", 0.5856, 0.9463, 0.9093], ["Hf", 0.2569, 0.153, 0.8313], ["O", 0.1661, 0.6433, 0.626], ["Hf", 0.7225, 0.9096, 0.6461], ["Hf", 0.7452, 0.9194, 0.5346], ["O", 0.8545, 0.5987, 0.6519], ["Sc", 0.1477, 0.9947, 0.7223], ["O", 0.8436, 0.317, 0.8531], ["O", 0.0832, 0.2203, 0.8254], ["O", 0.0945, 0.1353, 0.6839], ["O", 0.3194, 0.2415, 0.6978]]}, "definitions": "The barrier for holes is the channel's valence edge less the insulator's, and that for electrons is the insulator's conduction edge less the channel's. By our own rule, the glass's valence edge passes over one filled level for every 20 anions, which in oxides usually puts it 0.2 to 0.7 eV under the highest, and with nitrogen can put it further. Its conduction edge passes over up to as many empty levels that are spread over fewer than ten atoms.", "run_times": ["r²SCAN and HSE06 on the channel's crystal in our DFT code (8 atoms): 15 s on 16 vCPUs (AMD EPYC).", "melt, quench and vibrations of the glass with PET-MAD, 6 runs (106 atoms): 2,211 to 2,326 s each on 4 vCPUs (AMD EPYC).", "r²SCAN relaxation of the glass in our DFT code, 6 runs (106 atoms): 157 to 809 s each on 16 vCPUs (AMD EPYC, Intel Xeon).", "levels of the glass in our DFT code, once with HSE06 and twice with dielectric-dependent PBE0, 6 runs (106 atoms): 526 to 819 s each on 16 vCPUs (AMD EPYC, Intel Xeon).", "melt and quench of the insulator on the channel with PET-MAD, 10 runs (218 atoms): 744 to 1,340 s each on 16 vCPUs (AMD EPYC, Intel Xeon).", "r²SCAN relaxation of the stack in our DFT code, 10 runs (218 atoms): 202 to 871 s each on 16 vCPUs (AMD EPYC, Intel Xeon)."]}